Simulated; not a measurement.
{"material": "amorphous Zr₀.₈Ba₀.₂O₁.₈ on GaN", "family": "amorphous insulators on GaN and silicon carbide", "design": {"channel": "GaN", "host": "Zr", "guest": "Ba", "share": 0.2, "nitrogen": 0}, "what": "one periodic stack of amorphous Zr₀.₈Ba₀.₂O₁.₈ and GaN(0001), with two interfaces", "formula": "Ba7Ga120Zr28H18N120O72", "method": "Quenched from the melt with the learned potential PET-MAD, and partly relaxed in r²SCAN with the channel's inner planes held. The barriers use this stack's line-up, HSE06 edges for the channel, and dielectric-dependent PBE0 edges for the vibrating glass. The channel is two mirrored halves, whose backs are capped with hydrogen and face each other across a gap.", "check_against_measurements": {"summary": "Barriers for holes were compared with 18 photoemission values from three groups, mostly of simple oxides on GaN. A change of insulator within one group's values was 0.63 eV off, against 1.03 eV for predicting no change, but among the metal oxides alone it was hardly better than predicting no change. Barriers for electrons failed the same check (1.6 eV off, no better than no change), and oxynitrides, the interface's own dipole and the other properties are unchecked.", "properties": {"barrier for holes": {"bar": "missed, with an error in a change of 0.63 eV, where 0.5 was allowed and predicting no change gives 1.03", "least_change_taken_as_resolved": "0.65 eV"}}, "failed": {"barrier for electrons": "an error in a change of 1.63 eV, against a bar of 0.50 and 1.60 for predicting no change"}}, "known_limit": "Against 12 measured cases on GaN and SiC, ten of this method's conduction edges were within about 0.8 eV, as often high as low. MgO's was about 3 eV too low, and that of an oxide of Al and Ti 1.5 eV too high. So a change in the barrier for electrons between insulators was no better than predicting none.", "caveats": ["By our own rule, a cell is partly crystallised if its cations' strongest Bragg peak is over half a perfect crystal's. Glassy ones have 0.15 to 0.4 of it, and some lie between.", "The hybrid's gaps of these glasses can miss those of real films by about 2 eV either way. Silica's is 9.9 eV against a measured 8.9 (Afanas'ev and Stesmans, 2000), and MgO's barriers on GaN are 2.3 eV for holes and 0.1 for electrons, against a measured 1.2 and 2.8 (Supardan and colleagues, 2019)."], "against_photoemission": "This very pair wasn't compared. In the check's ZrO₂ on GaN, the insulator's conduction edge over the channel's valence edge is 0.32 eV below one group's measured value, and the barrier for holes is 0.75 eV above one group's measured value. This design may miss by another amount.", "quench_ps": 13.8, "partly_crystallised": false, "strongest_bragg_peak_of_the_cations": 0.269, "barriers_ev": {"electrons": 1.941, "holes": 0.878}, "r2scan_gap_at_one_k_point_ev": 2.139, "largest_force_left_ev_angstrom": 0.083, "structure_from_learned_potential": {"lattice_angstrom": [[9.567, 5.524, 0.0], [-9.567, 5.524, 0.0], [0.0, 0.0, 45.994]], "sites_fractional": [["Ga", 0.0051, 0.5025, 0.609], ["Ga", 0.17, 0.8377, 0.6125], ["Ga", 0.0005, 0.0013, 0.6088], ["Ga", 0.1657, 0.3332, 0.6112], ["Ga", 0.3341, 0.6688, 0.6101], ["Ga", 0.3355, 0.171, 0.6117], ["Ga", 0.5024, 0.5025, 0.6025], ["Ga", 0.6705, 0.8414, 0.6112], ["Ga", 0.5032, 0.008, 0.6099], ["Ga", 0.6718, 0.338, 0.6085], ["Ga", 0.8386, 0.6685, 0.6108], ["Ga", 0.8378, 0.1724, 0.6083], ["N", 0.1701, 0.6719, 0.5963], ["N", 0.3341, 0.0053, 0.5966], ["N", 0.1698, 0.1698, 0.5967], ["N", 0.3343, 0.502, 0.5962], ["N", 0.5009, 0.8368, 0.597], ["N", 0.502, 0.3352, 0.5954], ["N", 0.6705, 0.6713, 0.5971], ["N", 0.8354, 0.0027, 0.5949], ["N", 0.6691, 0.1706, 0.5953], ["N", 0.8381, 0.5033, 0.5954], ["N", 0.003, 0.8348, 0.5962], ["N", 0.0063, 0.3382, 0.595], ["Ga", 0.1669, 0.668, 0.5539], ["Ga", 0.3327, 0.0002, 0.5542], ["Ga", 0.1673, 0.1671, 0.5541], ["Ga", 0.3313, 0.5001, 0.553], ["Ga", 0.5003, 0.834, 0.5542], ["Ga", 0.4997, 0.3313, 0.5527], ["Ga", 0.6696, 0.6696, 0.5533], ["Ga", 0.8338, 0.0003, 0.5532], ["Ga", 0.6669, 0.1665, 0.5532], ["Ga", 0.8344, 0.5007, 0.5534], ["Ga", 0.0012, 0.8336, 0.554], ["Ga", 0.0009, 0.3339, 0.5532], ["N", 0.0, 0.5, 0.5396], ["N", 0.1667, 0.8333, 0.5396], ["N", 0.0, 0.0, 0.5396], ["N", 0.1667, 0.3333, 0.5396], ["N", 0.3333, 0.6667, 0.5396], ["N", 0.3333, 0.1667, 0.5396], ["N", 0.5, 0.5, 0.5396], ["N", 0.6667, 0.8333, 0.5396], ["N", 0.5, 0.0, 0.5396], ["N", 0.6667, 0.3333, 0.5396], ["N", 0.8333, 0.6667, 0.5396], ["N", 0.8333, 0.1667, 0.5396], ["Ga", 0.0, 0.5, 0.4971], ["Ga", 0.1667, 0.8333, 0.4971], ["Ga", 0.0, 0.0, 0.4971], ["Ga", 0.1667, 0.3333, 0.4971], ["Ga", 0.3333, 0.6667, 0.4971], ["Ga", 0.3333, 0.1667, 0.4971], ["Ga", 0.5, 0.5, 0.4971], ["Ga", 0.6667, 0.8333, 0.4971], ["Ga", 0.5, 0.0, 0.4971], ["Ga", 0.6667, 0.3333, 0.4971], ["Ga", 0.8333, 0.6667, 0.4971], ["Ga", 0.8333, 0.1667, 0.4971], ["N", 0.1667, 0.6667, 0.4832], ["N", 0.3333, 1.0, 0.4832], ["N", 0.1667, 0.1667, 0.4832], ["N", 0.3333, 0.5, 0.4832], ["N", 0.5, 0.8333, 0.4832], ["N", 0.5, 0.3333, 0.4832], ["N", 0.6667, 0.6667, 0.4832], ["N", 0.8333, 1.0, 0.4832], ["N", 0.6667, 0.1667, 0.4832], ["N", 0.8333, 0.5, 0.4832], ["N", 0.0, 0.8333, 0.4832], ["N", 1.0, 0.3333, 0.4832], ["Ga", 0.1667, 0.6667, 0.4406], ["Ga", 0.3333, 1.0, 0.4406], ["Ga", 0.1667, 0.1667, 0.4406], ["Ga", 0.3333, 0.5, 0.4406], ["Ga", 0.5, 0.8333, 0.4406], ["Ga", 0.5, 0.3333, 0.4406], ["Ga", 0.6667, 0.6667, 0.4406], ["Ga", 0.8333, 1.0, 0.4406], ["Ga", 0.6667, 0.1667, 0.4406], ["Ga", 0.8333, 0.5, 0.4406], ["Ga", 0.0, 0.8333, 0.4406], ["Ga", 1.0, 0.3333, 0.4406], ["N", 0.0, 0.5, 0.4267], ["N", 0.1667, 0.8333, 0.4267], ["N", 0.0, 0.0, 0.4267], ["N", 0.1667, 0.3333, 0.4267], ["N", 0.3333, 0.6667, 0.4267], ["N", 0.3333, 0.1667, 0.4267], ["N", 0.5, 0.5, 0.4267], ["N", 0.6667, 0.8333, 0.4267], ["N", 0.5, 0.0, 0.4267], ["N", 0.6667, 0.3333, 0.4267], ["N", 0.8333, 0.6667, 0.4267], ["N", 0.8333, 0.1667, 0.4267], ["Ga", 0.0, 0.5, 0.3842], ["Ga", 0.1667, 0.8333, 0.3842], ["Ga", 0.0, 0.0, 0.3842], ["Ga", 0.1667, 0.3333, 0.3842], ["Ga", 0.3333, 0.6667, 0.3842], ["Ga", 0.3333, 0.1667, 0.3842], ["Ga", 0.5, 0.5, 0.3842], ["Ga", 0.6667, 0.8333, 0.3842], ["Ga", 0.5, 0.0, 0.3842], ["Ga", 0.6667, 0.3333, 0.3842], ["Ga", 0.8333, 0.6667, 0.3842], ["Ga", 0.8333, 0.1667, 0.3842], ["N", 0.1667, 0.6667, 0.3702], ["N", 0.3333, 1.0, 0.3702], ["N", 0.1667, 0.1667, 0.3702], ["N", 0.3333, 0.5, 0.3702], ["N", 0.5, 0.8333, 0.3702], ["N", 0.5, 0.3333, 0.3702], ["N", 0.6667, 0.6667, 0.3702], ["N", 0.8333, 1.0, 0.3702], ["N", 0.6667, 0.1667, 0.3702], ["N", 0.8333, 0.5, 0.3702], ["N", 0.0, 0.8333, 0.3702], ["N", 1.0, 0.3333, 0.3702], ["H", 0.3333, 1.0, 0.3481], ["H", 0.1667, 0.1667, 0.3481], ["H", 0.3333, 0.5, 0.3481], ["H", 0.5, 0.8333, 0.3481], ["H", 0.6667, 0.6667, 0.3481], ["H", 0.6667, 0.1667, 0.3481], ["H", 0.8333, 0.5, 0.3481], ["H", 0.0, 0.8333, 0.3481], ["H", 1.0, 0.3333, 0.3481], ["Ga", 0.9973, 0.4902, 1.0], ["Ga", 0.1718, 0.834, 0.9986], ["Ga", 0.0025, 0.0009, 0.0008], ["Ga", 0.165, 0.3299, 0.9983], ["Ga", 0.331, 0.6624, 0.9991], ["Ga", 0.3356, 0.1654, 0.9987], ["Ga", 0.4952, 0.4992, 0.0045], ["Ga", 0.6723, 0.8295, 0.9987], ["Ga", 0.5204, 0.0044, 0.9994], ["Ga", 0.6698, 0.3376, 0.0012], ["Ga", 0.8372, 0.6627, 0.0006], ["Ga", 0.8181, 0.1543, 0.9993], ["N", 0.1642, 0.6623, 0.0127], ["N", 0.3446, 0.0006, 0.0118], ["N", 0.1697, 0.1664, 0.0133], ["N", 0.3259, 0.497, 0.0152], ["N", 0.5025, 0.8292, 0.0121], ["N", 0.5009, 0.3325, 0.0144], ["N", 0.6707, 0.6646, 0.0143], ["N", 0.8328, 0.9971, 0.0138], ["N", 0.6679, 0.1741, 0.0157], ["N", 0.8371, 0.4993, 0.0145], ["N", 0.0032, 0.8327, 0.0135], ["N", 0.9927, 0.3207, 0.0128], ["Ga", 0.1663, 0.6662, 0.0558], ["Ga", 0.3353, 0.0005, 0.0554], ["Ga", 0.1676, 0.1674, 0.056], ["Ga", 0.3311, 0.4995, 0.057], ["Ga", 0.5002, 0.8326, 0.0558], ["Ga", 0.5, 0.3322, 0.0568], ["Ga", 0.6681, 0.6674, 0.0568], ["Ga", 0.8333, 0.9999, 0.0563], ["Ga", 0.667, 0.1677, 0.0574], ["Ga", 0.834, 0.4999, 0.0569], ["Ga", 0.0008, 0.8333, 0.0562], ["Ga", 0.999, 0.3311, 0.0558], ["N", 0.0, 0.5, 0.0704], ["N", 0.1667, 0.8333, 0.0704], ["N", 0.0, 0.0, 0.0704], ["N", 0.1667, 0.3333, 0.0704], ["N", 0.3333, 0.6667, 0.0704], ["N", 0.3333, 0.1667, 0.0704], ["N", 0.5, 0.5, 0.0704], ["N", 0.6667, 0.8333, 0.0704], ["N", 0.5, 0.0, 0.0704], ["N", 0.6667, 0.3333, 0.0704], ["N", 0.8333, 0.6667, 0.0704], ["N", 0.8333, 0.1667, 0.0704], ["Ga", 0.0, 0.5, 0.1129], ["Ga", 0.1667, 0.8333, 0.1129], ["Ga", 0.0, 0.0, 0.1129], ["Ga", 0.1667, 0.3333, 0.1129], ["Ga", 0.3333, 0.6667, 0.1129], ["Ga", 0.3333, 0.1667, 0.1129], ["Ga", 0.5, 0.5, 0.1129], ["Ga", 0.6667, 0.8333, 0.1129], ["Ga", 0.5, 0.0, 0.1129], ["Ga", 0.6667, 0.3333, 0.1129], ["Ga", 0.8333, 0.6667, 0.1129], ["Ga", 0.8333, 0.1667, 0.1129], ["N", 0.1667, 0.6667, 0.1269], ["N", 0.3333, 1.0, 0.1269], ["N", 0.1667, 0.1667, 0.1269], ["N", 0.3333, 0.5, 0.1269], ["N", 0.5, 0.8333, 0.1269], ["N", 0.5, 0.3333, 0.1269], ["N", 0.6667, 0.6667, 0.1269], ["N", 0.8333, 1.0, 0.1269], ["N", 0.6667, 0.1667, 0.1269], ["N", 0.8333, 0.5, 0.1269], ["N", 0.0, 0.8333, 0.1269], ["N", 1.0, 0.3333, 0.1269], ["Ga", 0.1667, 0.6667, 0.1694], ["Ga", 0.3333, 1.0, 0.1694], ["Ga", 0.1667, 0.1667, 0.1694], ["Ga", 0.3333, 0.5, 0.1694], ["Ga", 0.5, 0.8333, 0.1694], ["Ga", 0.5, 0.3333, 0.1694], ["Ga", 0.6667, 0.6667, 0.1694], ["Ga", 0.8333, 1.0, 0.1694], ["Ga", 0.6667, 0.1667, 0.1694], ["Ga", 0.8333, 0.5, 0.1694], ["Ga", 0.0, 0.8333, 0.1694], ["Ga", 1.0, 0.3333, 0.1694], ["N", 0.0, 0.5, 0.1833], ["N", 0.1667, 0.8333, 0.1833], ["N", 0.0, 0.0, 0.1833], ["N", 0.1667, 0.3333, 0.1833], ["N", 0.3333, 0.6667, 0.1833], ["N", 0.3333, 0.1667, 0.1833], ["N", 0.5, 0.5, 0.1833], ["N", 0.6667, 0.8333, 0.1833], ["N", 0.5, 0.0, 0.1833], ["N", 0.6667, 0.3333, 0.1833], ["N", 0.8333, 0.6667, 0.1833], ["N", 0.8333, 0.1667, 0.1833], ["Ga", 0.0, 0.5, 0.2259], ["Ga", 0.1667, 0.8333, 0.2259], ["Ga", 0.0, 0.0, 0.2259], ["Ga", 0.1667, 0.3333, 0.2259], ["Ga", 0.3333, 0.6667, 0.2259], ["Ga", 0.3333, 0.1667, 0.2259], ["Ga", 0.5, 0.5, 0.2259], ["Ga", 0.6667, 0.8333, 0.2259], ["Ga", 0.5, 0.0, 0.2259], ["Ga", 0.6667, 0.3333, 0.2259], ["Ga", 0.8333, 0.6667, 0.2259], ["Ga", 0.8333, 0.1667, 0.2259], ["N", 0.1667, 0.6667, 0.2398], ["N", 0.3333, 1.0, 0.2398], ["N", 0.1667, 0.1667, 0.2398], ["N", 0.3333, 0.5, 0.2398], ["N", 0.5, 0.8333, 0.2398], ["N", 0.5, 0.3333, 0.2398], ["N", 0.6667, 0.6667, 0.2398], ["N", 0.8333, 1.0, 0.2398], ["N", 0.6667, 0.1667, 0.2398], ["N", 0.8333, 0.5, 0.2398], ["N", 0.0, 0.8333, 0.2398], ["N", 1.0, 0.3333, 0.2398], ["H", 0.3333, 1.0, 0.262], ["H", 0.1667, 0.1667, 0.262], ["H", 0.3333, 0.5, 0.262], ["H", 0.5, 0.8333, 0.262], ["H", 0.6667, 0.6667, 0.262], ["H", 0.6667, 0.1667, 0.262], ["H", 0.8333, 0.5, 0.262], ["H", 0.0, 0.8333, 0.262], ["H", 1.0, 0.3333, 0.262], ["Zr", 0.3064, 0.7655, 0.7907], ["O", 0.6857, 0.8651, 0.6502], ["O", 0.021, 0.0526, 0.7708], ["O", 0.1779, 0.8461, 0.6526], ["O", 0.2303, 0.61, 0.8234], ["Zr", 0.8201, 0.3233, 0.74], ["O", 0.951, 0.5574, 0.8298], ["O", 0.1845, 0.8538, 0.9596], ["O", 0.0021, 0.1325, 0.8658], ["Zr", 0.3055, 0.0235, 0.733], ["O", 0.5579, 0.2026, 0.8517], ["O", 0.8109, 0.9941, 0.8134], ["O", 0.9401, 0.2441, 0.7499], ["O", 0.4738, 0.4984, 0.9651], ["Zr", 0.5229, 0.2084, 0.6781], ["O", 0.5088, 0.8432, 0.804], ["O", 0.3823, 0.8878, 0.7519], ["O", 0.6899, 0.0678, 0.8859], ["O", 0.2192, 0.6924, 0.7005], ["O", 0.6358, 0.1607, 0.752], ["O", 0.4035, 0.9832, 0.9062], ["O", 0.7064, 0.3411, 0.7014], ["O", 0.6742, 0.3541, 0.6482], ["Zr", 0.2331, 0.2379, 0.685], ["O", 0.8978, 0.7632, 0.7955], ["O", 0.6755, 0.0537, 0.9677], ["O", 0.0841, 0.6288, 0.9207], ["O", 0.2296, 0.8707, 0.8059], ["Zr", 0.0667, 0.6523, 0.7322], ["Zr", 0.1693, 0.4955, 0.6799], ["Zr", 0.1003, 0.9351, 0.7886], ["Zr", 0.9, 0.8298, 0.9374], ["O", 0.1455, 0.3285, 0.8005], ["Zr", 0.2108, 0.8471, 0.9177], ["O", 0.106, 0.0342, 0.8251], ["Zr", 0.0577, 0.4473, 0.8059], ["O", 0.1987, 0.7687, 0.8734], ["O", 0.1829, 0.3475, 0.651], ["Ba", 0.6215, 0.4743, 0.8633], ["O", 0.8628, 0.3775, 0.7851], ["Ba", 0.9089, 0.8492, 0.8592], ["O", 0.176, 0.0175, 0.699], ["Ba", 0.3967, 0.3737, 0.7819], ["O", 0.3498, 0.1974, 0.9593], ["O", 0.9474, 0.6725, 0.6989], ["Ba", 0.4434, 0.7759, 0.8629], ["O", 0.4535, 0.0275, 0.7029], ["Zr", 0.8308, 0.5504, 0.7934], ["O", 0.8639, 0.5379, 0.7484], ["Zr", 0.0345, 0.5891, 0.8715], ["Zr", 0.898, 0.2254, 0.8814], ["O", 0.055, 0.4282, 0.8898], ["O", 0.6359, 0.7021, 0.8365], ["O", 0.0101, 0.4929, 0.6493], ["O", 0.7585, 0.0846, 0.7073], ["Ba", 0.664, 0.1463, 0.8097], ["Zr", 0.0148, 0.8579, 0.6773], ["O", 0.5687, 0.6334, 0.7694], ["Zr", 0.5029, 0.646, 0.9335], ["O", 0.6797, 0.3619, 0.9597], ["O", 0.8553, 0.1814, 0.6471], ["Ba", 0.1617, 0.1748, 0.9182], ["Zr", 0.3812, 0.8409, 0.6753], ["O", 0.3268, 0.6487, 0.9584], ["O", 0.5118, 0.8194, 0.7011], ["O", 0.3302, 0.5271, 0.9085], ["O", 0.8716, 0.8929, 0.7022], ["O", 0.8534, 0.6484, 0.959], ["O", 0.6062, 0.5536, 0.9168], ["Zr", 0.8353, 0.0298, 0.672], ["O", 0.4652, 0.2758, 0.9031], ["O", 0.6413, 0.4385, 0.8044], ["O", 0.9885, 0.4531, 0.706], ["O", 0.2845, 0.4321, 0.7014], ["O", 0.8074, 0.879, 0.9073], ["O", 0.991, 0.9981, 0.9607], ["Zr", 0.5157, 0.3656, 0.942], ["O", 0.1192, 0.8467, 0.7459], ["Zr", 0.862, 0.4961, 0.9319], ["O", 0.8548, 0.6606, 0.6502], ["Zr", 0.857, 0.492, 0.6741], ["O", 0.3215, 0.6605, 0.6508], ["O", 0.537, 0.8226, 0.9145], ["Zr", 0.1664, 0.4963, 0.9338], ["O", 0.0366, 0.165, 0.6989], ["O", 0.8802, 0.6094, 0.8906], ["O", 0.3619, 0.2119, 0.6515], ["O", 0.0684, 0.9041, 0.9091], ["Ba", 0.6316, 0.6724, 0.7161], ["Zr", 0.9188, 0.0657, 0.737], ["O", 0.764, 0.3327, 0.9032], ["Zr", 0.0058, 0.1435, 0.8202], ["O", 0.9943, 0.9937, 0.649], ["Zr", 0.7198, 0.9845, 0.9282], ["O", 0.4935, 0.0251, 0.6498], ["O", 0.974, 0.4505, 0.9599], ["O", 0.1598, 0.3454, 0.9584], ["O", 0.4063, 0.2455, 0.7079], ["O", 0.7143, 0.9163, 0.753], ["O", 0.9099, 0.1622, 0.9211], ["Zr", 0.5825, 0.9704, 0.7336], ["O", 0.2951, 0.1092, 0.7684], ["Zr", 0.5627, 0.1624, 0.8913], ["Zr", 0.6627, 0.7904, 0.7981], ["O", 0.1371, 0.5947, 0.7688], ["O", 0.9283, 0.2839, 0.8349], ["O", 0.6932, 0.8104, 0.9584]]}, "structure_after_r2scan": {"lattice_angstrom": [[9.567, 5.524, 0.0], [-9.567, 5.524, 0.0], [0.0, 0.0, 45.994]], "sites_fractional": [["Ga", 0.002, 0.5003, 0.6092], ["Ga", 0.1668, 0.8354, 0.6129], ["Ga", 0.9977, 0.9997, 0.6095], ["Ga", 0.1631, 0.3306, 0.6113], ["Ga", 0.3307, 0.6658, 0.6105], ["Ga", 0.3321, 0.1686, 0.6117], ["Ga", 0.5001, 0.5007, 0.6028], ["Ga", 0.6675, 0.8389, 0.6115], ["Ga", 0.5, 0.0055, 0.6104], ["Ga", 0.6677, 0.3354, 0.6086], ["Ga", 0.835, 0.666, 0.6107], ["Ga", 0.8346, 0.1707, 0.6088], ["N", 0.1672, 0.6698, 0.5965], ["N", 0.3311, 0.0028, 0.5968], ["N", 0.1667, 0.1674, 0.5967], ["N", 0.3316, 0.4997, 0.5964], ["N", 0.4978, 0.8345, 0.5972], ["N", 0.4986, 0.3331, 0.5954], ["N", 0.668, 0.6697, 0.5969], ["N", 0.833, 0.0014, 0.5953], ["N", 0.6658, 0.1684, 0.5955], ["N", 0.8349, 0.5008, 0.5955], ["N", 0.0005, 0.8334, 0.5966], ["N", 0.0034, 0.336, 0.5952], ["Ga", 0.1665, 0.6679, 0.5541], ["Ga", 0.3323, 0.9999, 0.5544], ["Ga", 0.1668, 0.1667, 0.5542], ["Ga", 0.3309, 0.4999, 0.5531], ["Ga", 0.4999, 0.8339, 0.5544], ["Ga", 0.4994, 0.3311, 0.5528], ["Ga", 0.6693, 0.6695, 0.5534], ["Ga", 0.8336, 0.0003, 0.5535], ["Ga", 0.6664, 0.1662, 0.5534], ["Ga", 0.8341, 0.5004, 0.5535], ["Ga", 0.0011, 0.8336, 0.5542], ["Ga", 0.0005, 0.3336, 0.5534], ["N", 0.0, 0.5, 0.5396], ["N", 0.1667, 0.8333, 0.5396], ["N", 0.0, 0.0, 0.5396], ["N", 0.1667, 0.3333, 0.5396], ["N", 0.3333, 0.6667, 0.5396], ["N", 0.3333, 0.1667, 0.5396], ["N", 0.5, 0.5, 0.5396], ["N", 0.6667, 0.8333, 0.5396], ["N", 0.5, 0.0, 0.5396], ["N", 0.6667, 0.3333, 0.5396], ["N", 0.8333, 0.6667, 0.5396], ["N", 0.8333, 0.1667, 0.5396], ["Ga", 0.0, 0.5, 0.4971], ["Ga", 0.1667, 0.8333, 0.4971], ["Ga", 0.0, 0.0, 0.4971], ["Ga", 0.1667, 0.3333, 0.4971], ["Ga", 0.3333, 0.6667, 0.4971], ["Ga", 0.3333, 0.1667, 0.4971], ["Ga", 0.5, 0.5, 0.4971], ["Ga", 0.6667, 0.8333, 0.4971], ["Ga", 0.5, 0.0, 0.4971], ["Ga", 0.6667, 0.3333, 0.4971], ["Ga", 0.8333, 0.6667, 0.4971], ["Ga", 0.8333, 0.1667, 0.4971], ["N", 0.1667, 0.6667, 0.4832], ["N", 0.3333, 1.0, 0.4832], ["N", 0.1667, 0.1667, 0.4832], ["N", 0.3333, 0.5, 0.4832], ["N", 0.5, 0.8333, 0.4832], ["N", 0.5, 0.3333, 0.4832], ["N", 0.6667, 0.6667, 0.4832], ["N", 0.8333, 1.0, 0.4832], ["N", 0.6667, 0.1667, 0.4832], ["N", 0.8333, 0.5, 0.4832], ["N", 0.0, 0.8333, 0.4832], ["N", 1.0, 0.3333, 0.4832], ["Ga", 0.1667, 0.6667, 0.4406], ["Ga", 0.3333, 1.0, 0.4406], ["Ga", 0.1667, 0.1667, 0.4406], ["Ga", 0.3333, 0.5, 0.4406], ["Ga", 0.5, 0.8333, 0.4406], ["Ga", 0.5, 0.3333, 0.4406], ["Ga", 0.6667, 0.6667, 0.4406], ["Ga", 0.8333, 1.0, 0.4406], ["Ga", 0.6667, 0.1667, 0.4406], ["Ga", 0.8333, 0.5, 0.4406], ["Ga", 0.0, 0.8333, 0.4406], ["Ga", 1.0, 0.3333, 0.4406], ["N", 0.0, 0.5, 0.4267], ["N", 0.1667, 0.8333, 0.4267], ["N", 0.0, 0.0, 0.4267], ["N", 0.1667, 0.3333, 0.4267], ["N", 0.3333, 0.6667, 0.4267], ["N", 0.3333, 0.1667, 0.4267], ["N", 0.5, 0.5, 0.4267], ["N", 0.6667, 0.8333, 0.4267], ["N", 0.5, 0.0, 0.4267], ["N", 0.6667, 0.3333, 0.4267], ["N", 0.8333, 0.6667, 0.4267], ["N", 0.8333, 0.1667, 0.4267], ["Ga", 0.0, 0.5, 0.3842], ["Ga", 0.1667, 0.8333, 0.3842], ["Ga", 0.0, 0.0, 0.3842], ["Ga", 0.1667, 0.3333, 0.3842], ["Ga", 0.3333, 0.6667, 0.3842], ["Ga", 0.3333, 0.1667, 0.3842], ["Ga", 0.5, 0.5, 0.3842], ["Ga", 0.6667, 0.8333, 0.3842], ["Ga", 0.5, 0.0, 0.3842], ["Ga", 0.6667, 0.3333, 0.3842], ["Ga", 0.8333, 0.6667, 0.3842], ["Ga", 0.8333, 0.1667, 0.3842], ["N", 0.1667, 0.6667, 0.3702], ["N", 0.3333, 1.0, 0.3702], ["N", 0.1667, 0.1667, 0.3702], ["N", 0.3333, 0.5, 0.3702], ["N", 0.5, 0.8333, 0.3702], ["N", 0.5, 0.3333, 0.3702], ["N", 0.6667, 0.6667, 0.3702], ["N", 0.8333, 1.0, 0.3702], ["N", 0.6667, 0.1667, 0.3702], ["N", 0.8333, 0.5, 0.3702], ["N", 0.0, 0.8333, 0.3702], ["N", 1.0, 0.3333, 0.3702], ["H", 0.3333, 1.0, 0.3481], ["H", 0.1667, 0.1667, 0.3481], ["H", 0.3333, 0.5, 0.3481], ["H", 0.5, 0.8333, 0.3481], ["H", 0.6667, 0.6667, 0.3481], ["H", 0.6667, 0.1667, 0.3481], ["H", 0.8333, 0.5, 0.3481], ["H", 0.0, 0.8333, 0.3481], ["H", 1.0, 0.3333, 0.3481], ["Ga", 0.9949, 0.4899, 0.0003], ["Ga", 0.1718, 0.8348, 0.9986], ["Ga", 0.0009, 0.0006, 0.0009], ["Ga", 0.1637, 0.3295, 0.9985], ["Ga", 0.3288, 0.6613, 0.9993], ["Ga", 0.338, 0.168, 0.9983], ["Ga", 0.4951, 0.4973, 0.003], ["Ga", 0.6693, 0.8298, 0.9986], ["Ga", 0.5183, 0.0057, 0.9993], ["Ga", 0.6679, 0.3401, 0.0023], ["Ga", 0.8371, 0.663, 0.0005], ["Ga", 0.8166, 0.1554, 0.9994], ["N", 0.163, 0.6622, 0.0129], ["N", 0.3437, 0.0018, 0.0121], ["N", 0.1696, 0.166, 0.0131], ["N", 0.3268, 0.4967, 0.0148], ["N", 0.5004, 0.8293, 0.0122], ["N", 0.4989, 0.3331, 0.0154], ["N", 0.6697, 0.6646, 0.0138], ["N", 0.8309, 0.9973, 0.0138], ["N", 0.6671, 0.1749, 0.016], ["N", 0.8379, 0.5017, 0.0153], ["N", 0.0029, 0.8331, 0.0135], ["N", 0.9922, 0.3213, 0.0131], ["Ga", 0.1661, 0.6662, 0.0557], ["Ga", 0.3354, 0.001, 0.0552], ["Ga", 0.1678, 0.1674, 0.0558], ["Ga", 0.3316, 0.4994, 0.0566], ["Ga", 0.4999, 0.8326, 0.0556], ["Ga", 0.4994, 0.3326, 0.0569], ["Ga", 0.6677, 0.6669, 0.0563], ["Ga", 0.833, 0.9999, 0.0562], ["Ga", 0.6668, 0.1678, 0.0574], ["Ga", 0.8343, 0.5006, 0.0571], ["Ga", 0.0006, 0.8332, 0.0561], ["Ga", 0.9988, 0.3311, 0.0558], ["N", 0.0, 0.5, 0.0704], ["N", 0.1667, 0.8333, 0.0704], ["N", 0.0, 0.0, 0.0704], ["N", 0.1667, 0.3333, 0.0704], ["N", 0.3333, 0.6667, 0.0704], ["N", 0.3333, 0.1667, 0.0704], ["N", 0.5, 0.5, 0.0704], ["N", 0.6667, 0.8333, 0.0704], ["N", 0.5, 0.0, 0.0704], ["N", 0.6667, 0.3333, 0.0704], ["N", 0.8333, 0.6667, 0.0704], ["N", 0.8333, 0.1667, 0.0704], ["Ga", 0.0, 0.5, 0.1129], ["Ga", 0.1667, 0.8333, 0.1129], ["Ga", 0.0, 0.0, 0.1129], ["Ga", 0.1667, 0.3333, 0.1129], ["Ga", 0.3333, 0.6667, 0.1129], ["Ga", 0.3333, 0.1667, 0.1129], ["Ga", 0.5, 0.5, 0.1129], ["Ga", 0.6667, 0.8333, 0.1129], ["Ga", 0.5, 0.0, 0.1129], ["Ga", 0.6667, 0.3333, 0.1129], ["Ga", 0.8333, 0.6667, 0.1129], ["Ga", 0.8333, 0.1667, 0.1129], ["N", 0.1667, 0.6667, 0.1269], ["N", 0.3333, 1.0, 0.1269], ["N", 0.1667, 0.1667, 0.1269], ["N", 0.3333, 0.5, 0.1269], ["N", 0.5, 0.8333, 0.1269], ["N", 0.5, 0.3333, 0.1269], ["N", 0.6667, 0.6667, 0.1269], ["N", 0.8333, 1.0, 0.1269], ["N", 0.6667, 0.1667, 0.1269], ["N", 0.8333, 0.5, 0.1269], ["N", 0.0, 0.8333, 0.1269], ["N", 1.0, 0.3333, 0.1269], ["Ga", 0.1667, 0.6667, 0.1694], ["Ga", 0.3333, 1.0, 0.1694], ["Ga", 0.1667, 0.1667, 0.1694], ["Ga", 0.3333, 0.5, 0.1694], ["Ga", 0.5, 0.8333, 0.1694], ["Ga", 0.5, 0.3333, 0.1694], ["Ga", 0.6667, 0.6667, 0.1694], ["Ga", 0.8333, 1.0, 0.1694], ["Ga", 0.6667, 0.1667, 0.1694], ["Ga", 0.8333, 0.5, 0.1694], ["Ga", 0.0, 0.8333, 0.1694], ["Ga", 1.0, 0.3333, 0.1694], ["N", 0.0, 0.5, 0.1833], ["N", 0.1667, 0.8333, 0.1833], ["N", 0.0, 0.0, 0.1833], ["N", 0.1667, 0.3333, 0.1833], ["N", 0.3333, 0.6667, 0.1833], ["N", 0.3333, 0.1667, 0.1833], ["N", 0.5, 0.5, 0.1833], ["N", 0.6667, 0.8333, 0.1833], ["N", 0.5, 0.0, 0.1833], ["N", 0.6667, 0.3333, 0.1833], ["N", 0.8333, 0.6667, 0.1833], ["N", 0.8333, 0.1667, 0.1833], ["Ga", 0.0, 0.5, 0.2259], ["Ga", 0.1667, 0.8333, 0.2259], ["Ga", 0.0, 0.0, 0.2259], ["Ga", 0.1667, 0.3333, 0.2259], ["Ga", 0.3333, 0.6667, 0.2259], ["Ga", 0.3333, 0.1667, 0.2259], ["Ga", 0.5, 0.5, 0.2259], ["Ga", 0.6667, 0.8333, 0.2259], ["Ga", 0.5, 0.0, 0.2259], ["Ga", 0.6667, 0.3333, 0.2259], ["Ga", 0.8333, 0.6667, 0.2259], ["Ga", 0.8333, 0.1667, 0.2259], ["N", 0.1667, 0.6667, 0.2398], ["N", 0.3333, 1.0, 0.2398], ["N", 0.1667, 0.1667, 0.2398], ["N", 0.3333, 0.5, 0.2398], ["N", 0.5, 0.8333, 0.2398], ["N", 0.5, 0.3333, 0.2398], ["N", 0.6667, 0.6667, 0.2398], ["N", 0.8333, 1.0, 0.2398], ["N", 0.6667, 0.1667, 0.2398], ["N", 0.8333, 0.5, 0.2398], ["N", 0.0, 0.8333, 0.2398], ["N", 1.0, 0.3333, 0.2398], ["H", 0.3333, 1.0, 0.262], ["H", 0.1667, 0.1667, 0.262], ["H", 0.3333, 0.5, 0.262], ["H", 0.5, 0.8333, 0.262], ["H", 0.6667, 0.6667, 0.262], ["H", 0.6667, 0.1667, 0.262], ["H", 0.8333, 0.5, 0.262], ["H", 0.0, 0.8333, 0.262], ["H", 1.0, 0.3333, 0.262], ["Zr", 0.2853, 0.7496, 0.7912], ["O", 0.6806, 0.8586, 0.6505], ["O", 0.9992, 0.0402, 0.7719], ["O", 0.1707, 0.8385, 0.6533], ["O", 0.1943, 0.5926, 0.8252], ["Zr", 0.8025, 0.3101, 0.7398], ["O", 0.9217, 0.5406, 0.8293], ["O", 0.1892, 0.8528, 0.9598], ["O", 0.9957, 0.1199, 0.8644], ["Zr", 0.2887, 0.0115, 0.7331], ["O", 0.5401, 0.1957, 0.8501], ["O", 0.7902, 0.9776, 0.8145], ["O", 0.9227, 0.2314, 0.7517], ["O", 0.4767, 0.493, 0.9636], ["Zr", 0.5101, 0.1981, 0.6782], ["O", 0.484, 0.8204, 0.8055], ["O", 0.3681, 0.8789, 0.7534], ["O", 0.6791, 0.081, 0.8875], ["O", 0.205, 0.679, 0.7006], ["O", 0.6171, 0.1497, 0.7514], ["O", 0.3881, 0.9764, 0.9068], ["O", 0.6929, 0.3312, 0.7013], ["O", 0.6621, 0.3486, 0.6483], ["Zr", 0.2175, 0.2242, 0.6848], ["O", 0.8747, 0.7494, 0.7948], ["O", 0.6702, 0.0534, 0.9682], ["O", 0.0786, 0.6231, 0.9209], ["O", 0.2055, 0.8526, 0.8062], ["Zr", 0.051, 0.6378, 0.7319], ["Zr", 0.1561, 0.4838, 0.6801], ["Zr", 0.0789, 0.9174, 0.788], ["Zr", 0.8793, 0.8287, 0.9372], ["O", 0.1315, 0.3181, 0.8003], ["Zr", 0.1949, 0.8384, 0.9176], ["O", 0.0857, 0.0151, 0.8245], ["Zr", 0.0344, 0.4287, 0.8046], ["O", 0.1856, 0.7623, 0.8733], ["O", 0.1713, 0.3377, 0.6511], ["Ba", 0.6059, 0.4636, 0.8616], ["O", 0.8382, 0.3618, 0.785], ["Ba", 0.8927, 0.8367, 0.8596], ["O", 0.1582, 0.0062, 0.6995], ["Ba", 0.3762, 0.3614, 0.7784], ["O", 0.362, 0.2014, 0.9592], ["O", 0.9342, 0.6615, 0.6988], ["Ba", 0.4227, 0.7504, 0.8631], ["O", 0.4358, 0.0152, 0.7031], ["Zr", 0.8076, 0.5359, 0.7926], ["O", 0.8489, 0.5247, 0.7479], ["Zr", 0.0243, 0.5809, 0.8691], ["Zr", 0.8911, 0.2074, 0.8794], ["O", 0.0183, 0.412, 0.8905], ["O", 0.6173, 0.6885, 0.8364], ["O", 0.001, 0.4881, 0.6495], ["O", 0.7456, 0.0741, 0.7077], ["Ba", 0.6416, 0.1284, 0.8094], ["Zr", 0.9981, 0.8469, 0.6776], ["O", 0.5517, 0.6233, 0.7685], ["Zr", 0.4907, 0.6404, 0.9331], ["O", 0.681, 0.3792, 0.9632], ["O", 0.8419, 0.1768, 0.6478], ["Ba", 0.1596, 0.1665, 0.919], ["Zr", 0.3626, 0.8307, 0.6747], ["O", 0.3173, 0.6374, 0.959], ["O", 0.4929, 0.8086, 0.7013], ["O", 0.3154, 0.5252, 0.9078], ["O", 0.8574, 0.8823, 0.7021], ["O", 0.8558, 0.6541, 0.9587], ["O", 0.5996, 0.5575, 0.9148], ["Zr", 0.8267, 0.0259, 0.6721], ["O", 0.4252, 0.2635, 0.9006], ["O", 0.6176, 0.4269, 0.8029], ["O", 0.9732, 0.4397, 0.7059], ["O", 0.2687, 0.4185, 0.7021], ["O", 0.7936, 0.8835, 0.9064], ["O", 0.9832, 0.9925, 0.9611], ["Zr", 0.5215, 0.3636, 0.9379], ["O", 0.1032, 0.8319, 0.7457], ["Zr", 0.8539, 0.4977, 0.9326], ["O", 0.8461, 0.6558, 0.6502], ["Zr", 0.8445, 0.4823, 0.6737], ["O", 0.312, 0.6519, 0.6509], ["O", 0.5241, 0.8177, 0.9142], ["Zr", 0.1535, 0.4883, 0.9341], ["O", 0.0221, 0.1565, 0.6996], ["O", 0.8711, 0.5938, 0.8899], ["O", 0.3516, 0.2031, 0.6517], ["O", 0.0488, 0.8922, 0.91], ["Ba", 0.6127, 0.6631, 0.7152], ["Zr", 0.9002, 0.0546, 0.7373], ["O", 0.6871, 0.3357, 0.9108], ["Zr", 0.9896, 0.1267, 0.8178], ["O", 0.9908, 0.994, 0.6497], ["Zr", 0.7035, 0.9864, 0.9275], ["O", 0.4852, 0.0179, 0.6502], ["O", 0.9661, 0.4475, 0.9605], ["O", 0.1515, 0.3389, 0.9588], ["O", 0.3906, 0.2326, 0.7081], ["O", 0.6961, 0.9081, 0.7536], ["O", 0.8993, 0.1577, 0.9207], ["Zr", 0.5638, 0.9584, 0.7333], ["O", 0.2727, 0.0934, 0.7684], ["Zr", 0.532, 0.1554, 0.8902], ["Zr", 0.6448, 0.7761, 0.7981], ["O", 0.1219, 0.5804, 0.7686], ["O", 0.9105, 0.2656, 0.8336], ["O", 0.6822, 0.8085, 0.9583]]}, "definitions": "The barrier for holes is the channel's valence edge less the insulator's, and that for electrons is the insulator's conduction edge less the channel's. By our own rule, the glass's valence edge passes over one filled level for every 20 anions, which in oxides usually puts it 0.2 to 0.7 eV under the highest, and with nitrogen can put it further. Its conduction edge passes over up to as many empty levels that are spread over fewer than ten atoms.", "run_times": ["r²SCAN and HSE06 on the channel's crystal (4 atoms): 11 s on 16 vCPUs (Intel Xeon).", "melt, quench and vibrations of the glass with PET-MAD, 6 runs (98 atoms): 1,676 to 2,927 s each on 4 vCPUs (AMD EPYC).", "r²SCAN relaxation of the glass in the DFT code, 6 runs (98 atoms): 143 to 767 s each on 16 vCPUs (AMD EPYC, Intel Xeon).", "levels of the glass in the DFT code, once with HSE06 and twice with dielectric-dependent PBE0, 6 runs (98 atoms): 213 to 556 s each on 16 vCPUs (AMD EPYC, Intel Xeon).", "melt and quench of the insulator on the channel with PET-MAD, 10 runs (275 atoms): 570 to 2,862 s each on 16 vCPUs (AMD EPYC, Intel Xeon).", "r²SCAN relaxation of the stack in the DFT code, 10 runs (365 atoms): 287 to 977 s each on 16 vCPUs (AMD EPYC, Intel Xeon)."]}